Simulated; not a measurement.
{"subject": "α-Ga₂O₃ with Nb on 1.56% of the Ga sites (6.5×10²⁰ cm⁻³)", "series": ["Dopants on 1.56% of the Ga sites of α-Ga₂O₃ (6.5×10²⁰ cm⁻³)", "Nb on Ga in α-Ga₂O₃"], "host": {"name": "α-Ga₂O₃", "space_group": "R-3c", "conventional_vectors_ang": {"a": [4.986, 0.0, 0.0], "b": [-2.493, 4.318, 0.0], "c": [0.0, 0.0, 13.444]}, "about": "Its lattice was relaxed beforehand in our DFT code, with r²SCAN.", "conduction_edge_at": "Γ", "valence_edge_at": "0.45 of the way from Γ to X"}, "cell": {"about": "One neutral dopant in a periodic cell with the undoped lattice, so the dopants form an ordered array, all of them substitutional, with no pairs, clusters or compensating defects. It doesn't show whether so much can be dissolved, or how much of it would be active in a real sample. In particular, one neutral dopant can't form a negative DX centre by taking another's electron.", "formula": "Ga63O96Nb", "nearest_dopants_apart_ang": 12.4, "vectors_ang": [[9.971, 5.757, 4.481], [-9.971, 5.757, 4.481], [0.0, -11.514, 4.481]]}, "structure": {"method": "r²SCAN in VASP 6.6.1 (our patched build), on a k-mesh of 3×3×3, through Γ, with our own optimiser. PBEsol first relaxed 6 starts with no symmetry in a cell of 80 atoms: the dopant on its site, with its neighbours moved out or in, with a bond broken in either of two ways, and shaken. r²SCAN then relaxed the lowest few there, each with the symmetry that it nearly had, and the best once more with no symmetry and a bond stretched. That search was repeated in a cell of 40 atoms, where free electrons cost more, and its best form, if new, was tried too. The lowest, and up to five others that might be lower at this concentration, were then relaxed in this cell. A form with less symmetry is taken only if it's lower by about 0.03 eV. In r²SCAN, a dopant whose valence differs from the replaced atom's began with a moment, and unless one is given lost it, or was lower without it. A hybrid's own relaxation, which wasn't run, might trap a carrier that this leaves free.", "known_error": "The search can miss a lower form for a dopant with two or more spare electrons. ", "site": "Ga site, beside 6 O", "point_group": "3", "keeps_the_site's_symmetry": true, "dopant's_move_ang": 0.0, "bonds_ang": ["O 2.060", "O 2.060", "O 2.060", "O 2.145", "O 2.145", "O 2.145"], "moment_bohr_magnetons": 1.89, "the_replaced_atom's_bonds_ang": ["O 1.927", "O 1.927", "O 1.927", "O 2.071", "O 2.071", "O 2.071"], "atoms_near_the_dopant_ang": ["Nb 0.000 0.000 0.000", "O -1.860 0.131 -0.875", "O 1.044 1.546 -0.875", "O 0.817 -1.677 -0.875", "O -0.757 -1.363 1.473", "O -0.802 1.337 1.473", "O 1.559 0.026 1.473", "Ga 0.000 0.000 2.906", "Ga -2.533 1.458 0.594", "Ga 0.004 -2.923 0.594", "Ga 2.530 1.465 0.594", "O -1.509 -2.880 -0.815", "O -1.739 2.747 -0.815", "O 3.249 0.133 -0.815", "Ga -2.520 -1.472 -1.670", "Ga -0.014 2.918 -1.670", "Ga 2.535 -1.447 -1.670", "O 1.736 -0.126 -3.057", "O -0.977 -1.441 -3.057", "O -0.759 1.567 -3.057", "Ga 2.498 1.463 -2.253", "Ga 0.018 -2.895 -2.253", "Ga -2.515 1.432 -2.253", "Ga -2.507 -1.451 2.258", "Ga -0.003 2.896 2.258", "Ga 2.510 -1.445 2.258", "O -3.471 -0.006 1.416", "O 1.731 3.009 1.416", "O 1.740 -3.003 1.416", "Ga 0.000 0.000 -3.891", "O 0.755 1.573 3.673", "O -1.740 -0.132 3.673", "O 0.985 -1.441 3.673"]}, "lattice_strain": {"method": "r²SCAN in VASP 6.6.1 (our patched build): the doped cell's stress, less the undoped cell's and corrected for the plane waves' cutoff and the forces left on its atoms, over the host's stiffness. This is the strain that would free the cell, to first order, averaged over the dopant's orientations. It includes the free carriers' own effect. The bands below are at the undoped lattice, and the gap's further change is the undoped host's under this strain, in r²SCAN.", "known_error": "Against measured lattices, for 17 dopants in Si, Ge, diamond, GaAs, GaSb and two oxides, the median error in the strain over the dopants' density was 0.25 Å³, or 9%, with every sign right, which passed our check. In those oxides, Nb's in SrTiO₃ was 1% too large, and Sn's in In₂O₃ 37% too small. It has no layered host. ", "mean_linear_strain_percent": 0.18, "by_axis_percent": {"across c": 0.179, "along c": 0.182}, "linear_strain_over_the_dopants'_density_ang3": 2.78, "gap's_further_change_eV": -0.06}, "bands": {"method": "Each method is a self-consistent run in VASP 6.6.1 (our patched build) on the structure above, with a Gaussian smearing of 0.08 eV and no spin–orbit coupling. Our own script unfolds its orbitals by projecting them on the host's Bloch states. A doped cell's band edge is where most of the weight of the host's edge state has gone, so the dopant's own states may lie in the gap beyond it. Where the dopant splits degenerate states, an edge or valley is the mean of those that fold onto one k-point of the cell. Changes are from the same cell with no dopant, and an edge's own shift is against the mean potential at the cores of the host's atoms beyond the dopant's neighbours. A share on an atom is that of the weight within all the atoms' spheres. Carriers count as free where over half of their orbital (or 35%, if that gives a whole number of them) lies on the host's few states nearest the edge, or nearly all on its nearest dozen, and the edge itself holds some. Two filled orbitals that share one such state evenly count as one. The plane waves reach 430 eV, with the PAW files Ga_d_GW, Nb_sv and O_GW. The undoped host's Fermi surface for that many carriers comes from fine k-meshes of its primitive cell, in the same method, at 0 K, and gives the rigid bands' values. The unfolded band's shift and slope at one pair of k-points then give the values with the dopant, and those with the same carriers in a uniform background in its place. Those points lie away from the array's Bragg planes, on HSE06's surface for the nearest of 0.5, 1, 2 or 3 carriers in the cell. An ordered array also slows an orbital just by mixing in the host's states that it folds nearby, as a random alloy wouldn't. So the slope is divided by that which the same mixture of up to 14 of the nearest would have in the rigid bands. The Fermi level and the edges keep the array's repulsion between those states, except among nearly level ones, whose mean is taken. The optical mass is ne²/ε₀ωp², with ωp unscreened, so a measured plasma edge lies lower by about √ε∞. It has no enhancement by phonons. None of these functionals has the carriers' dynamical screening, which narrows a real doped crystal's gap, and only the hybrid has part of their exchange. The array folds host states near the conduction edge onto each other, and the dopant's self-consistent potential mixes them. The scattering potential is the root-mean-square matrix element between those that first become nearly level, about 1.04 eV from the edge and 0.59 Å⁻¹ apart, times the cell's volume. Where a second band is nearly level at the same wavevector, the mean includes the element with it too, which may be zero by symmetry. In the Born approximation the rate of scattering between them goes as its square. It isn't a mobility, and says nothing of scattering between other states. It's left out where the dopant mixes them strongly with further levels. Levels are from the doped cell's valence edge, and their ranges are over the k-points that were run. The dopant's own are the states with over a quarter of their weight on it, within the energies that were looked at.", "known_error": "The masses missed our check against measured plasma energies: for 10 pairs of host and dopant, HSE06's median error was 32%, and the meta-GGAs' 19 to 34%. In HSE06, Mo in In₂O₃ got no mass, and counts as a miss. P in Ge was within 1%, Sn in In₂O₃ about 10% too light, C in GaAs 45% too heavy, and Nb in SrTiO₃ 65% too light. Two labs' masses for Al in ZnO themselves differ by a factor of 1.8. The rise of the absorption edge, or of the Fermi level over the valence edge, missed our check: for 10 donors in oxides and GaN, HSE06's was always above the measured one, by a median of 0.24 eV, or 82%, and the meta-GGAs' by 0.23 to 0.29 eV. It had the right order in 39 of the 41 pairs of one lab's samples that differ by over 0.05 eV. The gap's narrowing by carriers missed our check: for Si in β-Ga₂O₃ and Zn in GaAs, HSE06 gave only about 12% of that inferred from measurements, and the meta-GGAs about 5%. Which of a dopant's carriers are bound, and its own levels, weren't checked against measurements, and one dopant in a cell can't be a mixture of charge states. Mo on 6.25% of In₂O₃'s In sites has no free electrons here in HSE06, though measured Mo-doped films have 2 to 5×10²⁰ cm⁻³. In our tests on F in ZnO and Al in Si, a cutoff of 620 eV with finer grids moved the meta-GGAs' change of gap, Fermi level and mass by at most 1%. For Al in 54 atoms of Si, a finer k-mesh moved HSE06's by 3%, 1% and under 1%. The array's shape matters. For 147 dopants in two shapes of cell, scaled to one concentration, r²SCAN's change of gap differed by a median of 0.012 eV (28% of it), and for one in ten by over 0.04 eV, or more than its own size. Between two shapes of cell, for 120 donors and acceptors in r²SCAN, the dopant's effect on the Fermi level differed by a median of 0.006 eV (2% of its depth), and for one in ten by over 0.04 eV (9%). Its effect on the mass differed by under 4% of the mass for nine in ten. ", "r²SCAN, a meta-GGA": {"k_mesh": "3×3×3, through Γ", "spin": "It was started with a moment, and the array's moments are all parallel. An edge's level is the two spins' mean.", "outcome": "States that aren't host-like lie at the Fermi level and pin it, so each dopant gives about 0.23 free electrons to the host's conduction band, or 1.5×10²⁰ cm⁻³. That is our estimate of what the band holds once it has one Fermi level with those states, whose own levels are held fixed. The run's coarse k-mesh counts 0.12. It's more sensitive still to the dopant's bonds, which are r²SCAN's in every method. ", "moment_bohr_magnetons": {"cell": 1.89, "in_the_dopant's_sphere": 1.42, "in_its_neighbours'": 0.05}, "undoped_gap_eV": 3.513, "gap_change_eV": 0.067, "conduction_edge": {"shift_eV": 0.049, "weight_kept_percent": 98, "on_the_dopant_percent": 0.2, "minority_spin_over_majority_eV": 0.009}, "valence_edge": {"shift_eV": -0.019, "weight_kept_percent": 98, "on_the_dopant_percent": 0.1, "minority_spin_over_majority_eV": 0.003}, "free_electrons": {"with_the_dopant": {"fermi_level_above_the_conduction_edge_eV": 0.369, "fermi_level_above_the_valence_edge_eV": 3.949}, "undoped_with_rigid_bands": {"fermi_level_above_the_conduction_edge_eV": 0.374, "optical_mass_in_electron_masses": 0.3, "optical_mass_by_axis": {"across c": 0.297, "along c": 0.306}, "unscreened_plasma_energy_eV": 0.827, "states_at_the_fermi_level_per_eV_cm3": 6.5e+20}, "rigid_bands'_change_with_spin_orbit_coupling": {"fermi_level's_depth_eV": 0.0, "optical_mass_percent": 0}}, "conduction_band_at_the_level_that_0.5_electrons_for_each_dopant_would_reach": {"slope_over_the_undoped_band's": 0.99, "with_only_the_seven_nearest_put_down_to_the_array": 0.98, "with_the_array's_own_slowing": 0.98, "weight_kept_percent": 98, "on_the_dopant_percent": 0.7, "mostly_in_its_shell": "d", "on_the_replaced_atom_when_undoped_percent": 0.9}, "scattering_potential_for_electrons_eV_ang3": 34.0, "dopant's_own_levels": [{"shell": "d", "lies": "in the conduction band", "spin": "majority", "mean_eV": 3.93, "range_eV": [3.92, 3.93], "filled_percent": 94, "on_the_dopant_percent": 79}, {"shell": "d", "lies": "in the conduction band", "spin": "majority", "mean_eV": 4.78, "range_eV": [4.77, 4.84], "filled_percent": 0, "on_the_dopant_percent": 75}, {"shell": "d", "lies": "in the conduction band", "spin": "minority", "mean_eV": 5.47, "range_eV": [5.4, 5.6], "filled_percent": 0, "on_the_dopant_percent": 70}, {"shell": "d", "lies": "in the conduction band", "spin": "minority", "mean_eV": 6.18, "range_eV": [6.1, 6.28], "filled_percent": 0, "on_the_dopant_percent": 54}], "energies_looked_at_eV": [-1.2, 7.1], "notes": ["The sampled k-points lie too far beyond this Fermi surface to give a mass with the dopant."]}, "TASK, a meta-GGA made for band gaps": {"k_mesh": "3×3×3, through Γ", "spin": "It was started with a moment, and the array's moments are all parallel. An edge's level is the two spins' mean.", "outcome": "It gives no free carriers.", "moment_bohr_magnetons": {"cell": 1.98, "in_the_dopant's_sphere": 1.57, "in_its_neighbours'": -0.04}, "undoped_gap_eV": 4.573, "gap_change_eV": 0.069, "conduction_edge": {"shift_eV": 0.053, "weight_kept_percent": 98, "on_the_dopant_percent": 0.2, "minority_spin_over_majority_eV": 0.017}, "valence_edge": {"shift_eV": -0.015, "weight_kept_percent": 98, "on_the_dopant_percent": 0.1, "minority_spin_over_majority_eV": 0.002}, "gap_between_the_cell's_filled_and_empty_bands_at_the_k_points_run_eV": 0.16, "conduction_band_at_the_level_that_one_electron_for_each_dopant_would_reach": {"slope_over_the_undoped_band's": 0.9, "with_only_the_seven_nearest_put_down_to_the_array": 0.9, "with_the_array's_own_slowing": 0.9, "weight_kept_percent": 75, "on_the_dopant_percent": 11.0, "mostly_in_its_shell": "d", "on_the_replaced_atom_when_undoped_percent": 0.9}, "scattering_potential_for_electrons_eV_ang3": 36.0, "impurity_bands_in_the_gap": [{"spin": "majority", "mean_eV": 4.47, "range_eV": [4.47, 4.47], "filled_percent": 99, "on_the_dopant_percent": 81, "on_its_neighbours_percent": 10, "can_hold_electrons": 2}], "dopant's_own_levels": [{"shell": "d", "lies": "in the gap", "spin": "majority", "mean_eV": 4.47, "range_eV": [4.47, 4.47], "filled_percent": 99, "on_the_dopant_percent": 81}, {"shell": "d", "lies": "in the conduction band", "spin": "majority", "mean_eV": 5.39, "range_eV": [5.39, 5.4], "filled_percent": 0, "on_the_dopant_percent": 81}, {"shell": "d", "lies": "in the conduction band", "spin": "minority", "mean_eV": 6.74, "range_eV": [6.66, 6.89], "filled_percent": 0, "on_the_dopant_percent": 70}, {"shell": "d", "lies": "in the conduction band", "spin": "minority", "mean_eV": 7.32, "range_eV": [7.2, 7.39], "filled_percent": 0, "on_the_dopant_percent": 57}], "energies_looked_at_eV": [-1.2, 8.1], "notes": ["The cell's own gap is narrower than that between these edges, since other states lie between them."]}, "LAK, a meta-GGA made for gaps and bonding": {"k_mesh": "3×3×3, through Γ", "spin": "It was started with a moment, and the array's moments are all parallel. An edge's level is the two spins' mean.", "outcome": "States that aren't host-like lie at the Fermi level and pin it, so each dopant gives about 0.03 free electrons to the host's conduction band, or 1.9×10¹⁹ cm⁻³. That is our estimate of what the band holds once it has one Fermi level with those states, whose own levels are held fixed. The run's coarse k-mesh counts 0.07. It's more sensitive still to the dopant's bonds, which are r²SCAN's in every method. ", "moment_bohr_magnetons": {"cell": 1.93, "in_the_dopant's_sphere": 1.48, "in_its_neighbours'": 0.06}, "undoped_gap_eV": 3.834, "gap_change_eV": 0.07, "conduction_edge": {"shift_eV": 0.053, "weight_kept_percent": 98, "on_the_dopant_percent": 0.2, "minority_spin_over_majority_eV": 0.01}, "valence_edge": {"shift_eV": -0.017, "weight_kept_percent": 98, "on_the_dopant_percent": 0.1, "minority_spin_over_majority_eV": 0.003}, "free_electrons": {"with_the_dopant": {"fermi_level_above_the_conduction_edge_eV": 0.098, "fermi_level_above_the_valence_edge_eV": 4.002}, "undoped_with_rigid_bands": {"fermi_level_above_the_conduction_edge_eV": 0.099, "optical_mass_in_electron_masses": 0.27, "optical_mass_by_axis": {"across c": 0.266, "along c": 0.278}, "unscreened_plasma_energy_eV": 0.315, "states_at_the_fermi_level_per_eV_cm3": 3e+20}}, "conduction_band_at_the_level_that_one_electron_for_each_dopant_would_reach": {"slope_over_the_undoped_band's": 0.99, "with_only_the_seven_nearest_put_down_to_the_array": 0.99, "with_the_array's_own_slowing": 0.99, "weight_kept_percent": 98, "on_the_dopant_percent": 0.4, "on_the_replaced_atom_when_undoped_percent": 0.9}, "scattering_potential_for_electrons_eV_ang3": 39.0, "dopant's_own_levels": [{"shell": "d", "lies": "in the conduction band", "spin": "majority", "mean_eV": 3.97, "range_eV": [3.97, 3.97], "filled_percent": 96, "on_the_dopant_percent": 80}, {"shell": "d", "lies": "in the conduction band", "spin": "majority", "mean_eV": 4.98, "range_eV": [4.96, 4.98], "filled_percent": 0, "on_the_dopant_percent": 79}, {"shell": "d", "lies": "in the conduction band", "spin": "minority", "mean_eV": 5.8, "range_eV": [5.72, 5.91], "filled_percent": 0, "on_the_dopant_percent": 67}, {"shell": "d", "lies": "in the conduction band", "spin": "minority", "mean_eV": 6.58, "range_eV": [6.49, 6.65], "filled_percent": 0, "on_the_dopant_percent": 57}], "energies_looked_at_eV": [-1.2, 7.4], "notes": ["The sampled k-points lie too far beyond this Fermi surface to give a mass with the dopant."]}, "no_result": {"HSE06": "It wasn't run in this cell."}, "agreement": "The methods disagree on the number of free carriers. At the undoped lattice the gap widens in r²SCAN, TASK and LAK."}, "run_times": ["PBEsol relaxation of a doped cell in VASP, 6 runs (80 atoms): 439 to 867 s each on 16 vCPUs (AMD EPYC, Intel Xeon).", "r²SCAN relaxation of a doped cell in VASP, 9 runs (40 to 160 atoms): 712 to 9,397 s each on 32 vCPUs (AMD EPYC, Intel Xeon).", "PBEsol relaxation of a doped cell in VASP, 6 runs (40 atoms): 102 to 357 s each on 8 vCPUs (AMD EPYC, Intel Xeon).", "r²SCAN bands of the doped cell in VASP (160 atoms): 4,877 s on 32 vCPUs (Intel Xeon).", "r²SCAN bands of the undoped cell in VASP (160 atoms): 2,210 s on 32 vCPUs (Intel Xeon).", "TASK bands of the doped cell in VASP (160 atoms): 5,272 s on 32 vCPUs (AMD EPYC).", "TASK bands of the undoped cell in VASP (160 atoms): 2,181 s on 32 vCPUs (AMD EPYC).", "LAK bands of the doped cell in VASP (160 atoms): 5,340 s on 32 vCPUs (AMD EPYC).", "LAK bands of the undoped cell in VASP (160 atoms): 1,767 s on 32 vCPUs (AMD EPYC).", "r²SCAN stress of the doped cell in VASP (160 atoms): 5,078 s on 32 vCPUs (AMD EPYC).", "r²SCAN stress of the undoped cell in VASP (160 atoms): 3,319 s on 32 vCPUs (AMD EPYC)."]}